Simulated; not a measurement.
{"formula": "Ca3Ga2P4", "space_group": "C2/c", "property": "point defect", "of": {"defect": "interstitial H"}, "method": {"name": "r²SCAN supercell at one k-point, searched from several starting structures in PBEsol, corrected for its size, and set against HSE06's band edges", "program": "VASP 6.6.1, with our DFT code for the band edges and the permittivity, and pydefect 0.10.1 for the correction", "known_error": "Hydrogen's levels were 0.07 eV from measured ones on average in eight semiconductors; formation energies were 0.5 eV off for Schottky and Frenkel pairs, nearly all in halides, and a like calculation of neutral oxygen vacancies was 0.8 eV off."}, "notes": ["Charges from +1 to −1 were calculated, in a supercell of 54 atoms whose images lie 9.9 Å apart. There, at one mean-value k-point, away from Γ, VASP relaxed twelve defect structures with PBEsol, and then, with r²SCAN, the best at each charge that the defect held. A relaxation stops, often at its first step in the second functional, once it is predicted to gain under 4 meV more in the first or 8 meV in the second, and that gain is counted. One that runs out of steps may have up to 50 meV left. The size correction (after Kumagai and Oba) uses a static permittivity of 15 to 24 by axis.", "H₂ is taken as no richer than at 1000 K and 1 bar, and all else is at 0 K.", "Only its likeliest places were calculated, so a lower one may have been missed. Only the nearest neighbours are listed, so longer bonds may be left out.", "The remaining notes are on the crystal's structure and ground state.", "The gap in r²SCAN is typically 20 to 30% too narrow, by our tests."], "values": {"host_band_gap_eV": 1.69, "stable_charges": [1, -1], "transition_levels": [{"charges": "+1/-1", "above_valence_band_eV": 0.48, "below_conduction_band_eV": 1.21}], "formation_energy_with_fermi_level_at_valence_band_top_eV": {"+1": 0.82, "-1": 1.77}, "formation_energy_with_fermi_level_in_mid_gap_eV": 0.93, "growth_for_these_energies": {"favours_the_defect": "most", "chemical_potentials_from_elements_at_0_K_eV": {"H": -0.71}, "in_equilibrium_with": ["H₂ gas at 1000 K and 1 bar"]}}, "structure": {"cell": {"a": 12.619, "b": 9.851, "c": 6.454, "beta": 91.02}, "sites": [["Ca", "4e", 0, 0.1004, 0.25], ["Ca", "8f", 0.1215, 0.3728, 0.9759], ["Ga", "8f", 0.2026, 0.1213, 0.5918], ["P", "8f", 0.1141, 0.3279, 0.4785], ["P", "8f", 0.1539, 0.088, 0.9382]], "relaxed_in": "r²SCAN", "starting_structure": "a calculated one from the Materials Project"}, "ground_state": {"method": "r²SCAN", "program": "our DFT code", "energy_above_hull_meV_per_atom": 0, "magnetic_order": "none"}, "notes_on_the_results": {"notes": ["Aligned by the mean electrostatic potential, HSE06's valence-band top lies 0.22 eV below r²SCAN's, and its conduction-band bottom 0.15 eV above r²SCAN's, whose gap is 1.31 eV with the supercell's settings. Unless it is said below, a deep level stays put while those edges move, so its depth changes by that edge's shift.", "The level (+1/−1) takes more than one electron at once (negative U), and there the charge 0 lies 0.46 eV higher by a hydrogen-like estimate.", "At a charge of +1, it has 1 P at 1.45 Å. At a charge of −1, it has 4 Ca at 2.21 to 2.35 Å.", "In r²SCAN the lowest state at a charge of −1 came from the proton's own structure, and lies 0.79 eV below the best from the other starting structures."]}, "run_times": {"this_property": ["Our DFT code, r²SCAN single point (18 atoms, 24 k-points): 9 s on 4 vCPUs (AMD EPYC).", "Our DFT code, HSE06 single point with band energies (18 atoms, 50 k-points, bands at 3 k-points): 3.1 min on 32 vCPUs (AMD EPYC).", "Our DFT code, r²SCAN single point with band energies (18 atoms, 50 k-points, bands at 4 k-points): 15 s on 4 vCPUs (AMD EPYC).", "Our DFT code, r²SCAN DFPT Γ-point phonons, permittivity and Born charges with their ground state (18 atoms, 72 k-points, further k-points of its own for the field's response): 3.2 min on 16 vCPUs (AMD EPYC).", "pydefect, finite-size charge corrections, 13 runs: 2 to 3 s each on 4 vCPUs (Intel Xeon), summing to 28 s.", "Its runs, timed or not, include those on the perfect crystal, and any on an element, but not those behind its hull of competing phases."]}}